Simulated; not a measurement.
{"formula": "Y8Sn3GeTe4", "space_group": "R-3m", "property": "relaxed structure and formation energy", "method": {"name": "r²SCAN+rVV10", "program": "dft"}, "notes": ["A learned potential took the relaxation's first steps, and DFT finished it. No distortion of lower symmetry was looked for, except any that an order of spins or orbitals brings, so the crystal may be unstable against one.", "The values with spin–orbit coupling rest on a further run, with no atom moved. All the others leave it out.", "The hull is built from a list of measured and predicted phases of these elements, in the same method. Most of those were relaxed by a learned potential and then loosely by DFT, which in a few left the potential's cell as it was.", "In our tests the cohesive energies of 22 transition metals missed by 0.4 eV per atom on average, and a compound carries its elements' errors in proportion.", "A label such as Y1 counts that element's sites, in the structure's order.", "Our list of phases has no other structure of this formula, so none was compared."], "caution": "Some of these results are doubtful; see the notes after them.", "structure": {"cell": {"a": 8.687, "c": 21.457}, "sites": [["Y", "6c", 0, 0, 0.2455], ["Y", "18h", 0.1621, 0.8379, 0.5763], ["Sn", "9d", 0.5, 0, 0.5], ["Ge", "3b", 0, 0, 0.5], ["Te", "3a", 0, 0, 0], ["Te", "9e", 0.5, 0, 0]], "relaxed_in": "r²SCAN+rVV10", "before_relaxation": {"source": "a calculated one from the Alexandria database", "space_group": "R-3m", "cell": {"a": 8.725, "c": 21.584}, "sites": [["Y", "6c", 0, 0, 0.2461], ["Y", "18h", 0.1618, 0.8382, 0.5766], ["Sn", "9d", 0.5, 0, 0.5], ["Ge", "3b", 0, 0, 0.5], ["Te", "3a", 0, 0, 0], ["Te", "9e", 0.5, 0, 0]]}}, "values": {"formation_energy_eV_per_atom": -1.316, "energy_above_hull_meV_per_atom": 16, "cohesive_energy_eV_per_atom": 5.02, "band_gap_eV": 0.0, "states_at_fermi_level_per_eV_per_atom": 0.14, "unenhanced_sommerfeld_coefficient_mJ_per_K2_per_mol_of_atoms": 0.32, "density_g_per_cm3": 5.86, "volume_Å3_per_atom": 29.22, "magnetic_order": "none", "formation_energy_with_spin_orbit_eV_per_atom": -1.314, "band_gap_with_spin_orbit_eV": 0.0, "states_at_fermi_level_with_spin_orbit_per_eV_per_atom": 0.16, "dimensions_of_bonding": 3, "is_polar": false, "nearest_neighbours_Å": {"Y–Ge": 2.94, "Y–Sn": 3.02, "Y–Te": 3.14}, "neighbours": {"Y1": "3 Sn at 3.03 Å and 3 Te at 3.14 Å", "Y2": "1 Ge at 2.94 Å, 2 Sn at 3.02 Å and 3 Te (2 at 3.14 and 1 at 3.22 Å)", "Sn": "6 Y (4 at 3.02 and 2 at 3.03 Å) [octahedron, angles 85 to 95°]", "Ge": "6 Y at 2.94 Å [octahedron]", "Te1": "6 Y at 3.22 Å [TeY₆ octahedron]", "Te2": "6 Y at 3.14 Å [TeY₆ octahedron, angles 84 to 96°]"}, "lowest_mixture_of_other_formulas": [{"formula": "Y2SnTe", "space_group": "I4_1/amd", "share_of_atoms": 0.75, "formation_energy_eV_per_atom": -1.3, "structure_is_from": "Alexandria"}, {"formula": "Y2GeTe", "space_group": "R-3m", "share_of_atoms": 0.25, "formation_energy_eV_per_atom": -1.43, "structure_is_from": "Alexandria"}], "energy_above_that_mixture_meV_per_atom": 16}, "notes_on_the_results": {"notes": ["The states at the Fermi level are averaged over about 0.1 eV. Its bands overlap so little that this average may be what gives it most of them, so they and the Sommerfeld coefficient are only rough.", "Through its 3 Te, each Y shares edges with 3 Y, and corners with 9 Y (Y–Te–Y 84 to 180°). That count leaves out Sn and Ge.", "The formation energy is relative to hcp Y (ferromagnetic in r²SCAN+rVV10, unlike the real metal; the moments lower that metal by about 40 meV per Y atom), grey Sn, diamond Ge and trigonal Te.", "No lower state came from starting with parallel spins.", "It has no gap, as the valence and conduction bands overlap, by at least 0.14 eV.", "With spin–orbit coupling it has no gap, as the valence and conduction bands overlap by at least 0.13 eV. Without it there is none, as they overlap by at least 0.14 eV. The two overlaps come from different k-points, so a change in them needn't all be the coupling's.", "Its bands, in r²SCAN+rVV10, touch or overlap only slightly, and that functional can close a real gap."], "on_the_method": {"known_error": "On compounds with a large volume per atom in our tests, it missed measured formation enthalpies by 0.06 eV per atom and volumes by 1.7% on average. Its competing phases and elements may have used any of our builds. Put on one zero, their energies agreed within 0.13 meV per atom in nine of ten, but about one magnetic run in fifty ended in another state."}}, "run_times": {"relaxation_and_ground_state": ["The learned potential PET-MAD, first guess at the structure, which DFT may not use (16 atoms): 12 s on 4 vCPUs (AMD EPYC).", "r²SCAN+rVV10 single point, 2 runs (16 atoms): 14 s (4×4×4 k-mesh, light settings) and 21 s (3×3×3 k-mesh, spin-polarised) on 4 vCPUs (AMD EPYC).", "r²SCAN+rVV10 single point, 3 runs (16 atoms): from 8 s (4×4×4 k-mesh, spin-polarised, light settings) to 24 s (8×8×8 k-mesh) on 16 vCPUs (AMD EPYC), summing to 44 s.", "r²SCAN+rVV10 relaxation (16 atoms, 108 k-points, 5 steps): 15 s on 16 vCPUs (AMD EPYC).", "r²SCAN+rVV10 single point with band energies, 4 runs (16 atoms, 100 k-points): from 11 s (bands at 22 k-points) to 57 s (bands at 191 k-points) on 16 vCPUs (AMD EPYC), summing to 1.7 min.", "r²SCAN+rVV10 single point with density of states (16 atoms, 50 k-points, 400-point k-mesh for the density of states): 19 s on 16 vCPUs (AMD EPYC).", "r²SCAN+rVV10+SOC single point with density of states (16 atoms, 50 k-points, 400-point k-mesh for the density of states): 3.2 min on 16 vCPUs (AMD EPYC).", "r²SCAN+rVV10+SOC single point with band energies (16 atoms, 50 k-points, bands at 12 k-points): 24 s on 16 vCPUs (AMD EPYC).", "Together these used 1.8 vCPU-hours."]}}